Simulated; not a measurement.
{"formula": "Ca5MgS6", "space_group": "C2/m", "property": "lattice thermal conductivity", "of": {"temperature_K": 600}, "method": {"name": "the phonons' Boltzmann equation with three-phonon, four-phonon and isotope scattering, and wave-like tunnelling between branches, on forces from r²SCAN", "program": "The DFT code, phono3py 4.13 and FourPhonon 1.3, with our own scripts for the force constants", "known_error": "In our test of r²SCAN near 300 K on 7 crystals with such strongly damped phonons, it was typically a factor of 1.4 from the measured value, and mostly too low."}, "notes": ["Ca and Mg are ordered here on sites with like surroundings, over which a real sample may mix them at random. The conductivity is the ordered model's. Scattering by disorder is left out, so the disordered alloy's may be several times lower, above all where it mixes unlike masses.", "The conductivity is a mean over directions, for the perfect lattice as it is at 0 K, whether or not that survives to this temperature.", "The force constants were fitted to the forces in 118 randomly displaced supercells, with Born charges found by perturbation theory with r²SCAN.", "The strongest bonds set the cubic forces' share, which says little of a loosely held atom.", "The carriers' medians are weighted by the heat that each mode carries, and that of the free path needn't be the product of the other two. These medians follow whichever modes still carry the heat, so more scattering can raise them.", "Branches are counted from the lowest at each wavevector.", "The phonons' mesh has 810 wavevectors, and a listed mode's share of the heat is that of all its equivalent wavevectors together. The modes nearest Γ also stand for the longer waves that the mesh misses, so their shares, and those of the lowest frequencies, depend on the mesh. The four-phonon rates are sampled at random, so the lifetime and share of a mode that is scattered mostly that way can be far off.", "Tunnelling between branches is in the conductivity, and is left out of the shares of the heat and of the medians.", "This cell is nearly made up of copies of a smaller one, whose branches it folds together, so tunnelling's share isn't settled. In our test, on structures that a learned potential relaxed and with its forces, practically pure MgO, Si and AlN in cells of 16 to 64 atoms got 11 to 25% less conductivity than in their own cells, and up to 22% of it counted as tunnelling, against under 1%.", "An element's sites are numbered in the order in which the structure lists them.", "Wavevectors q are in the reciprocal axes of the conventional cell.", "The remaining notes are on the crystal's structure and ground state.", "The gap in r²SCAN is typically 20 to 30% too narrow, by our tests."], "caution": "Some of these results are doubtful; see the notes after them.", "structure": {"cell": {"a": 6.885, "b": 11.929, "c": 6.882, "beta": 109.48}, "sites": [["Ca", "2a", 0, 0, 0], ["Ca", "4g", 0, 0.3327, 0], ["Ca", "4h", 0, 0.1664, 0.5], ["Mg", "2d", 0, 0.5, 0.5], ["S", "4i", 0.2592, 0, 0.7421], ["S", "8j", 0.2426, 0.3387, 0.7439]], "relaxed_in": "r²SCAN", "starting_structure": "a calculated one from the Alexandria database"}, "values": {"conductivity_W_per_m_K": 4.0, "conductivity_by_axis_W_per_m_K": {"a": 4.1, "b": 3.9, "c": 4.0}, "principal_conductivities_W_per_m_K": [3.8, 3.9, 4.2], "isotopically_pure_conductivity_W_per_m_K": 4.0, "conductivity_in_100_nm_grains_W_per_m_K": 3.1, "conductivity_by_axis_within_one_100_nm_grain_W_per_m_K": {"a": 3.1, "b": 3.0, "c": 3.1}, "frequency_below_which_heat_is_carried_in_100_nm_grains_cm-1": {"50%": 97, "90%": 229}, "percent_of_heat_by_the_lowest_three_branches_in_100_nm_grains": 69, "lattice_thermal_diffusivity_mm2_per_s": 2.2, "isochoric_heat_capacity_MJ_per_m3_K": 1.83, "heat_carriers": {"median_free_path_nm": 19, "median_speed_km_per_s": 3.5, "median_lifetime_ps": 5.2, "percent_of_heat_capacity_that_carries_half_the_heat": 1.3}, "frequency_below_which_heat_is_carried_cm-1": {"50%": 82, "90%": 210}, "percent_of_heat_by_frequency_cm-1": {"0 to 50": 29, "50 to 100": 35, "100 to 150": 21, "150 to 200": 3, "200 to 250": 6, "250 to 300": 4, "over 300": 2}, "percent_of_heat_by_branch": {"1": 43, "2": 15, "3": 19, "4": 2, "5": 2, "6": 2, "7 to 36": 17}, "modes_that_carry_the_most_heat": [{"branch": 1, "at": "q = (0, 1/5, 0)", "equivalent_wavevectors": 2, "frequency_cm-1": 21, "speed_km_per_s": 3.8, "lifetime_ps": 120, "percent_of_heat": 3.8}, {"branch": 1, "at": "q = (1/9, 0, −1/9)", "equivalent_wavevectors": 2, "frequency_cm-1": 25, "speed_km_per_s": 3.7, "lifetime_ps": 100, "percent_of_heat": 3.0}, {"branch": 2, "at": "q = (1/9, 0, −1/9)", "equivalent_wavevectors": 2, "frequency_cm-1": 25, "speed_km_per_s": 3.7, "lifetime_ps": 89, "percent_of_heat": 2.6}, {"branch": 1, "at": "q = (1/9, 1/5, 0)", "equivalent_wavevectors": 4, "frequency_cm-1": 30, "speed_km_per_s": 3.7, "lifetime_ps": 46, "percent_of_heat": 2.3}, {"branch": 1, "at": "q = (0, 1/5, 1/9)", "equivalent_wavevectors": 4, "frequency_cm-1": 30, "speed_km_per_s": 3.7, "lifetime_ps": 46, "percent_of_heat": 2.3}, {"branch": 3, "at": "q = (0, 0, 1/9)", "equivalent_wavevectors": 2, "frequency_cm-1": 38, "speed_km_per_s": 6.6, "lifetime_ps": 16, "percent_of_heat": 1.5}, {"branch": 3, "at": "q = (1/9, 0, 0)", "equivalent_wavevectors": 2, "frequency_cm-1": 38, "speed_km_per_s": 6.6, "lifetime_ps": 16, "percent_of_heat": 1.4}, {"branch": 1, "at": "q = (1/9, 0, 1/9)", "equivalent_wavevectors": 2, "frequency_cm-1": 36, "speed_km_per_s": 3.8, "lifetime_ps": 62, "percent_of_heat": 1.4}], "heat_capacity_weighted_anharmonic_linewidth_percent_of_frequency": 4.3, "that_linewidth_without_four_phonon_scattering_percent": 1.5, "cubic_forces_at_classical_thermal_displacements_percent_of_harmonic": 24, "four_phonon_percent_of_heat_carrying_phonons_scattering": 23, "tunnelling_percent_of_conductivity": null}, "ground_state": {"method": "r²SCAN", "program": "dft", "energy_above_hull_meV_per_atom": 24, "magnetic_order": "none"}, "notes_on_the_results": {"notes": ["The direction of the lowest principal value lies 31° from the normal to a and b.", "The conductivity would be 52% higher without four-phonon scattering, and unchanged in the relaxation-time approximation. The rise without four-phonon scattering is more than those collisions' share suggests, partly since it rests on modes with little other scattering, which are sampled coarsely.", "Our own correction for the longest sound waves, which phono3py's mesh samples poorly, gives 8% of the conductivity.", "The grains' walls are taken to scatter every phonon. The conductivity in grains includes 0.66 W/(m K) of tunnelling, which was calculated again with the walls' scattering added to the modes' widths. The values by axis within one grain include tunnelling.", "Tunnelling isn't calculated again for the mean values without four-phonon scattering and with one isotope of each element, but is held at 0.66 W/(m K).", "By the fitted force constants, the lowest optical mode at Γ is 147 cm⁻¹, with 46% of its kinetic energy on Ca (24% on Ca1 and 19% on Ca2), 43% on Mg and 11% on S; and the lowest mode of the waves that double the cell, at q = (0, 0, 1/2), is 97 cm⁻¹, moving the atoms mostly along a, with 58% of its kinetic energy on Ca (32% on Ca2 and 25% on Ca1) and 42% on S (23% on S2 and 19% on S1). A mode can be low because its atoms are heavy, so these shares needn't show which atom is held most loosely.", "At 600 K its phonons are strongly damped. Heat then also shifts their frequencies, which is left out, and can change the value by a third or more.", "A separate calculation of its harmonic spectrum, by frozen waves, found no imaginary mode at its own wavevectors."]}, "run_times": {"this_property": ["Drawing of randomly displaced supercells: 2 s on 4 vCPUs (Intel Xeon).", "r²SCAN single point, 110 runs: from 6 s (36 atoms, 12 k-points) to 19 s (60 atoms, 2×2×2 k-mesh) on 16 vCPUs (AMD EPYC), summing to 20 min.", "r²SCAN single point, 12 runs (36 atoms): from 17 s (2×2×2 k-mesh) to 24 s (9 k-points) on 4 vCPUs (AMD EPYC), summing to 4.2 min.", "r²SCAN DFPT permittivity and Born charges with their ground state (12 atoms, 36 k-points, further k-points of its own for the field's response): 19 s on 16 vCPUs (AMD EPYC).", "phono3py and FourPhonon, phonon Boltzmann transport with three-phonon scattering and randomly sampled four-phonon processes, after a fit of force constants to given forces (12 atoms, 810 three-phonon q-points): 9.6 min on 16 vCPUs (AMD EPYC).", "Together these used 8.2 vCPU-hours."]}}